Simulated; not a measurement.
{"formula": "Sr2PtCu", "space_group": "Amm2", "property": "Bader charges", "method": {"name": "r²SCAN, with Bader's analysis of the density", "program": "our DFT code", "known_error": "In our tests on over 100 crystals, our DFT code's and VASP's mean charges of an element differed by 0.01 e in the median, and by about 0.3 e at most, in perchlorates, where our DFT code's match a calculation with all the electrons."}, "notes": ["A Bader charge is not an oxidation state: in a salt it's usually smaller, and in an alloy it also counts how the atoms share the space.", "Our own script averages the atoms' charges, and gives any maximum of the density on a bond between two like atoms of a non-metal or metalloid to those atoms.", "Electrons between the atoms, as in an electride, count as an atom's unless the density has a maximum there.", "The values leave out spin–orbit coupling."], "caution": "The crystal's structure or ground state is in some doubt; see the notes after the results.", "structure": {"cell": {"a": 4.41, "b": 4.378, "c": 11.221}, "sites": [["Sr", "2a", 0, 0, 0], ["Sr", "2b", 0.5, 0, 0.2809], ["Pt", "2a", 0, 0, 0.7022], ["Cu", "2b", 0.5, 0, 0.5847]], "relaxed_in": "r²SCAN", "starting_structure": "a calculated one from the Alexandria database"}, "values": {"mean_charges_e": {"Sr": 1.3, "Pt": -1.74, "Cu": -0.86}, "mean_basin_volumes_Å3": {"Sr": 21.5, "Pt": 37.2, "Cu": 28.1}}, "ground_state": {"method": "r²SCAN", "program": "our DFT code", "energy_above_hull_meV_per_atom": 10, "magnetic_order": "none"}, "notes_on_the_results": {"notes": ["The remaining notes are on the crystal's structure and ground state.", "Another structure of this formula, one from OQMD in space group P2_1/m, lies 8 meV per atom below the crystal."]}, "run_times": {"this_property": ["Our DFT code, r²SCAN single point with Bader charges (4 atoms, 1,944 k-points): 59 s on 4 vCPUs (AMD EPYC)."]}}